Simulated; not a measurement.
{"formula": "Ca5TiN4F2", "space_group": "Amm2", "property": "orbital make-up of the electronic states", "method": {"name": "r²SCAN, with Löwdin's projections of the states", "program": "our DFT code", "known_error": "In our tests on 61 crystals, our DFT code and VASP agreed within 0.05 eV on a centre and 1 point on a share nine times in ten, but another choice of orbitals often changes a share by 10 to 60% of itself, and typically moves a centre by 0.1 eV, or by 0.3 for an early metal's d and 0.7 for a metal's p."}, "notes": ["Our DFT code projects the states on free atoms' orbitals, made orthogonal by Löwdin's method, and our own script averages over energy, so counts and shares are approximate.", "A shell's centre is the mean energy of the middle 80% of its filled states, over all its element's atoms, and its marks are the means around their 10% and 90% points. Its count includes its share of the bonds, so a formally empty shell has one too.", "What a shell has below the lowest energy that is counted, as in the 2s bands of N, O and F, is left out, so its count can be short.", "Energies are from the valence-band top, and states are counted down to −12 eV. A shell may have gaps between its marks, so its centre is a mean and needn't be a level. Weight in a distant band can pull a mark far out, and the centre too.", "The shares of the highest filled and the lowest empty state are means over any states that are degenerate with them. Those within 0.3 eV can differ, since a flatter band nearby can outweigh that state.", "The empty d shell of Ca is projected on for the shares, and not for the counts.", "The d shell of Ca is wide enough to take in part of the neighbours' states, so its weight in the filled states can be too high.", "The remaining notes are on the crystal's structure and ground state.", "The gap in r²SCAN is typically 20 to 30% too narrow, by our tests."], "caution": "Some of these results are doubtful; see the notes after them.", "structure": {"cell": {"a": 6.901, "b": 9.492, "c": 5.704}, "sites": [["Ca", "2a", 0, 0, 0], ["Ca", "8f", 0.2797, 0.1834, 0.4859], ["Ti", "2b", 0.5, 0, 0.0089], ["N", "4c", 0.2716, 0, 0.2116], ["N", "4e", 0.5, 0.1626, 0.8038], ["F", "4d", 0, 0.1962, 0.7547]], "relaxed_in": "r²SCAN", "starting_structure": "a calculated one from the Alexandria database"}, "values": {"filled_shells": {"Ti 3d": {"electrons_per_atom": 2.6, "centre_eV": -1.72, "lower_mark_eV": -7.5, "upper_mark_eV": -0.8}, "N 2p": {"electrons_per_atom": 4.6, "centre_eV": -1.08, "lower_mark_eV": -2.0, "upper_mark_eV": -0.1}, "F 2p": {"electrons_per_atom": 5.8, "centre_eV": -6.5, "lower_mark_eV": -6.8, "upper_mark_eV": -6.1}}, "shares_within_0.3_eV_of_the_valence_band_top_percent": {"N 2p": 80, "Ca 3d": 15, "Ti 3d": 1, "the rest": 4}, "shares_within_0.3_eV_of_the_conduction_band_bottom_percent": {"Ca 3d": 22, "Ti 3d": 7, "N 2p": 5, "F 2p": 1, "the rest": 65}, "shares_of_the_highest_filled_state_percent": {"N 2p": 89, "Ca 3d": 7, "the rest": 4}, "shares_of_the_lowest_empty_state_percent": {"Ca 3d": 18, "Ti 3d": 4, "N 2p": 4, "F 2p": 1, "the rest": 74}}, "ground_state": {"method": "r²SCAN", "program": "our DFT code", "energy_above_hull_meV_per_atom": 106, "magnetic_order": "none"}, "notes_on_the_results": {"notes": ["The rest of the states lies in shells that aren't named, such as most elements' outer s, or in no orbital, as between the atoms. At the conduction-band bottom it is so large that the named shells are a poor description. Most metals' empty p shells aren't projected on, so their neighbours' counts and shares take in part of that weight."]}, "run_times": {"this_property": ["Our DFT code, r²SCAN single point with density of states, 2 runs (12 atoms, 100 k-points, 1,152-point k-mesh for the density of states): 27 to 29 s each on 16 vCPUs (AMD EPYC).", "Of these, the runs added for the analysis of the shells (methods run: r²SCAN) used 7.7 vCPU-minutes.", "Of these, the runs added for the analysis of the band edges (methods run: r²SCAN) used 7.2 vCPU-minutes.", "A calculation may also rest on runs that weren't added for it."]}}